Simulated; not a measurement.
{"formula": "Pd5AlGe", "space_group": "P4/mmm", "property": "orbital make-up of the electronic states", "method": {"name": "r²SCAN, with Löwdin's projections of the states", "program": "our DFT code", "known_error": "In our tests on 61 crystals, our DFT code and VASP agreed within 0.05 eV on a centre and 1 point on a share nine times in ten, but another choice of orbitals often changes a share by 10 to 60% of itself, and typically moves a centre by 0.1 eV, or by 0.3 for an early metal's d and 0.7 for a metal's p."}, "notes": ["Our DFT code projects the states on free atoms' orbitals, made orthogonal by Löwdin's method, and our own script averages over energy, so counts and shares are approximate.", "A shell's centre is the mean energy of the middle 80% of its filled states, over all its element's atoms, and its marks are the means around their 10% and 90% points. Its count includes its share of the bonds, so a formally empty shell has one too.", "Energies are from the Fermi level, and states are counted down to −12 eV, or −17 for Al 3p, Ge 4s and Ge 4p. A shell may have gaps between its marks, so its centre is a mean and needn't be a level. Weight in a distant band can pull a mark far out, and the centre too.", "Densities of states are of both spins, and are converged to about 5%, except beside narrow peaks and in dips. Those at the Fermi level are averaged over about 0.1 eV, so beside a steep edge they take in its tail.", "The rest of the states lies in shells that aren't named, such as most elements' outer s, or in no orbital, as between the atoms. Most metals' empty p shells aren't projected on, so their neighbours' counts and shares take in part of that weight."], "values": {"filled_shells": {"Pd 4d": {"electrons_per_atom": 9.3, "centre_eV": -2.84, "lower_mark_eV": -4.8, "upper_mark_eV": -1.0}, "Al 3p": {"electrons_per_atom": 1.9, "centre_eV": -3.71, "lower_mark_eV": -5.7, "upper_mark_eV": -0.9}, "Ge 4s": {"electrons_per_atom": 1.4, "centre_eV": -9.28, "lower_mark_eV": -10.3, "upper_mark_eV": -2.9}, "Ge 4p": {"electrons_per_atom": 2.7, "centre_eV": -3.79, "lower_mark_eV": -5.7, "upper_mark_eV": -0.6}}, "states_at_the_fermi_level_per_eV_per_atom": 0.26, "mean_states_per_eV_per_atom_in_ranges_from_the_fermi_level": {"−1.5 to 0 eV": 0.94, "−0.3 to 0 eV": 0.4, "0 to 0.3 eV": 0.22, "0 to 1.5 eV": 0.22}, "shares_at_the_fermi_level_percent": {"Pd 4d": 44, "Ge 4p": 20, "Al 3p": 10, "Ge 4s": 2, "the rest": 24}, "states_at_the_fermi_level_per_eV_per_atom_of_its_element": {"Pd 4d": 0.16, "Al 3p": 0.18, "Ge 4s": 0.039, "Ge 4p": 0.37}}, "structure": {"cell": {"a": 3.968, "c": 6.791}, "sites": [["Pd", "1a", 0, 0, 0], ["Pd", "4i", 0, 0.5, 0.2769], ["Al", "1c", 0.5, 0.5, 0], ["Ge", "1b", 0, 0, 0.5]], "relaxed_in": "r²SCAN", "starting_structure": "a calculated one from the Alexandria database"}, "ground_state": {"method": "r²SCAN", "program": "our DFT code", "energy_above_hull_meV_per_atom": 17, "magnetic_order": "none"}, "notes_on_the_results": {"notes": ["Within 1.5 eV of the Fermi level the density of states, per eV and atom and averaged over about 0.1 eV, is highest (1.85) at the lower end of that range. Within 1.5 eV of the Fermi level it is lowest (0.12) at +0.75 eV."]}, "run_times": {"this_property": ["Our DFT code, r²SCAN single point with density of states (7 atoms, 486 k-points, 2,890-point k-mesh for the density of states): 47 s on 4 vCPUs (AMD EPYC)."]}}